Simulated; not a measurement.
{"formula": "LiTlPbCl4", "space_group": "P2_1/m", "property": "band gap", "method": {"name": "HSE06, without phonons or spin–orbit coupling, but for the values that name the coupling", "program": "dft", "known_error": "In our tests on ten halides of Tl or Pb, HSE06 without spin–orbit coupling missed the measured gap by 0.3 eV on average, either way."}, "notes": ["HSE06's band edges were sought on its k-mesh, at points where the ground state's bands lie at or near their edges, and where its own levels pointed to a narrower gap. So a place that symmetry doesn't fix is usually taken from those bands, and is only rough.", "The change that spin–orbit coupling makes to the gap is from HSE06 made self-consistent with it.", "If this is a halide perovskite, its gap with the coupling is far too narrow: in our tests by 0.5 eV with germanium, and in static cubic cells by 1.1 to 2.1 with tin and 1.5 with lead.", "Coordinates of k are in the reciprocal axes of the conventional cell."], "values": {"band_gap_eV": 4.49, "gap_type": "indirect", "valence_top_at": "Γ", "conduction_bottom_at": "near k = (0.5, 0.28, 0)", "least_direct_gap_eV": 4.56, "least_direct_gap_at": "near k = (0.5, 0.25, 0)", "band_gap_with_spin_orbit_eV": 3.94, "least_direct_gap_with_spin_orbit_eV": 3.98}, "structure": {"cell": {"a": 6.681, "b": 6.752, "c": 8.618, "beta": 109.24}, "sites": [["Li", "2e", 0.2182, 0.25, 0.3044], ["Tl", "2e", 0.735, 0.25, 0.9349], ["Pb", "2e", 0.7715, 0.25, 0.4433], ["Cl", "2e", 0.4209, 0.25, 0.1364], ["Cl", "2e", 0.4249, 0.25, 0.5781], ["Cl", "4f", 0.0189, 0.0055, 0.7295]], "relaxed_in": "r²SCAN+rVV10", "starting_structure": "a calculated one from the Alexandria database"}, "ground_state": {"method": "r²SCAN+rVV10", "program": "dft", "energy_above_hull_meV_per_atom": 51, "band_gap_eV": 3.92, "band_gap_with_spin_orbit_eV": 3.35, "magnetic_order": "none"}, "run_times": {"this_property": ["HSE06 single point with band energies, 2 runs (14 atoms): 19 s (12 k-points, bands at 4 k-points) and 26 s (20 k-points, bands at 12 k-points) on 16 vCPUs (Intel Xeon).", "HSE06+SOC single point with band energies (14 atoms, 12 k-points, bands at 4 k-points): 1.8 min on 16 vCPUs (Intel Xeon).", "Together these used 40 vCPU-minutes."]}}